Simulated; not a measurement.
{"formula": "Ti3Ni2Rh", "space_group": "P2/m", "property": "plasma frequency and Fermi velocity", "method": {"name": "r²SCAN", "program": "The DFT code and BoltzTraP2 26.3.1", "known_error": "In our tests on 28 metals, its plasma frequencies missed the measured ones by 13% in the median and were mostly too high, most of all in the magnets Fe and FeSn, at 1.7 and 2.6 times the measured."}, "notes": ["BoltzTraP2 interpolated the bands from 663 irreducible k-points. The sums over the Fermi surface are at 300 K, without spin–orbit coupling. The plasma frequency is Drude's, unscreened. All electrons are taken to have one mean free path λ, which isn't calculated. Correlations that make electrons heavier are left out."], "structure": {"cell": {"a": 4.505, "b": 2.892, "c": 6.734, "beta": 109.14}, "sites": [["Ti", "1a", 0, 0, 0], ["Ti", "2m", 0.2943, 0, 0.6516], ["Ni", "2n", 0.2368, 0.5, 0.3273], ["Rh", "1e", 0.5, 0.5, 0]], "relaxed_in": "r²SCAN", "starting_structure": "a calculated one from the Alexandria database"}, "values": {"plasma_frequency_eV": 3.56, "rms_fermi_velocity_1e5_m_per_s": 2.86, "resistivity_times_mean_free_path_1e-16_ohm_m2": 11.7, "lowest_plasma_frequency_eV": 3.04, "highest_plasma_frequency_eV": 3.92, "resistivity_times_mean_free_path_along_best_axis_1e-16_ohm_m2": 9.41, "resistivity_times_mean_free_path_along_worst_axis_1e-16_ohm_m2": 15.6}, "ground_state": {"method": "r²SCAN", "program": "dft", "energy_above_hull_meV_per_atom": 44, "magnetic_order": "none"}, "notes_on_the_results": {"notes": ["The plasma frequency is 3.92 eV along b, 3.65 at 11° from the normal to the bc plane and 3.04 at 11° from c, with a root mean square of 3.56. On their own k-mesh, these sums have 0.82 states per eV and atom at the Fermi level.", "The resistivity times λ is 9.41 × 10⁻¹⁶ Ω m² along b, 11.6 at 13° from the normal to the bc plane and 15.6 at 13° from c, with a harmonic mean of 11.7."]}, "run_times": {"this_property": ["r²SCAN single point with band energies (6 atoms, 486 k-points, bands at 248 k-points): 20 s on 4 vCPUs (AMD EPYC).", "r²SCAN single point with band energies, 2 runs (6 atoms, 486 k-points): 13 s (bands at 663 k-points) and 13 s (bands at 320 k-points) on 16 vCPUs (AMD EPYC).", "BoltzTraP2, band interpolation and Boltzmann transport, 2 runs (6 atoms, 6 bands): 4 s (248 irreducible k-points) and 6 s (663 irreducible k-points) on 4 vCPUs (AMD EPYC).", "Together these used 8.9 vCPU-minutes."]}}